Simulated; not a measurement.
{"formula": "ZnGeN2", "space_group": "Pna2_1", "property": "the gap, split-off energies, and Rashba and valley splittings of an insulator", "method": {"name": "a study of the band edges with spin–orbit coupling, starting from the crystal as relaxed in r²SCAN", "program": "dft", "settings": {"functional": "r2SCAN"}, "run_in": "r²SCAN with spin–orbit coupling", "as_run": ["The DFT code calculated the crystal again in r²SCAN with spin–orbit coupling, self-consistently and with no atom moved."], "in_general": "The DFT code finds the band edges self-consistently with spin–orbit coupling, on the ground state's structure. A Rashba or other linear coefficient is half the slope at which the spins' branches part, from where time reversal joins them. In r²SCAN, split-off energies lie typically 5% under the measurements in Carrier and Wei (arXiv:cond-mat/0403409). One giant Rashba splitting matches Sakano's photoemission (arXiv:1205.3005). The gaps are too narrow. The DFT code gives the levels and spins. Our own scripts take their differences and slopes, and take the crystal field out of a split-off energy by Hopfield's model."}, "notes": ["The DFT code calculated the crystal again in r²SCAN with spin–orbit coupling, self-consistently and with no atom moved."], "values": {"band_gap_with_spin–orbit_coupling_in_r²SCAN_in_eV": 2.3, "split-off_energy_of_the_valence_edge_in_r²SCAN_in_eV": null, "spin_splitting_at_the_valence_edge_in_r²SCAN_in_meV": 0, "linear_coefficient_of_the_valence_edge's_spin_splitting_in_r²SCAN_in_eV_Å": 0.02, "share_of_Rashba's_pattern_in_the_valence_edge's_spins_in_r²SCAN_in_%": 0, "share_of_the_valence_edge's_spins_on_one_axis_in_r²SCAN_in_%": null, "overall_share_of_the_valence_edge's_spins_on_one_axis_in_r²SCAN_in_%": null, "split-off_energy_of_the_conduction_edge_in_r²SCAN_in_eV": null, "spin_splitting_at_the_conduction_edge_in_r²SCAN_in_meV": 0, "linear_coefficient_of_the_conduction_edge's_spin_splitting_in_r²SCAN_in_eV_Å": 0.01, "share_of_Rashba's_pattern_in_the_conduction_edge's_spins_in_r²SCAN_in_%": 0, "share_of_the_conduction_edge's_spins_on_one_axis_in_r²SCAN_in_%": null, "overall_share_of_the_conduction_edge's_spins_on_one_axis_in_r²SCAN_in_%": null, "valley_splitting_of_the_valence_edge_in_r²SCAN_in_meV": 0}, "structure": {"cell": {"a": 5.447, "b": 6.425, "c": 5.188}, "sites": [["Zn", "4a", 0.0837, 0.1246, 0], ["Ge", "4a", 0.0767, 0.6254, 0.0008], ["N", "4a", 0.0661, 0.61, 0.3595], ["N", "4a", 0.0979, 0.1403, 0.3929]], "relaxed_in": "r²SCAN", "starting_structure": "a measured one from the Crystallography Open Database"}, "notes_on_the_results": {"notes": ["Band gap with the coupling: 2.30 eV, direct, at Γ, against 2.30 eV without it.", "Without the coupling, the valence edge at Γ has three levels within 90 meV. With it, the second pair of levels there lies 59 meV lower than the first, and the third 91 meV lower. The closest fit to one threefold level has a split-off energy of 10 meV. That doesn't count as a value, since unrelated levels can fit so small an energy by chance.", "Without the coupling, the conduction edge isn't a threefold level that lies clear of the other bands, so it gets no split-off energy.", "Spins at the valence edge: the band's two branches lie within 1 meV of each other. Near Γ they have no splitting that is linear in k, or one with a coefficient under 0.05 eV Å.", "Spins at the conduction edge: the band's two branches lie within 1 meV of each other. Near Γ they have no splitting that is linear in k, or one with a coefficient under 0.05 eV Å."]}, "run_times": {"this_calculation": ["r²SCAN+SOC single point with band energies (16 atoms, 54 k-points, with a search for the band edges over many further k-points): 30 s on 16 vCPUs (AMD EPYC)."]}}